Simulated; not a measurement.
{"formula": "LaZrZn4", "space_group": "P6/mmm", "property": "electric field gradients and quadrupole couplings", "method": {"name": "r²SCAN", "program": "dft", "known_error": "In our tests on 74 crystals, none a known magnet or with a U, 83 quadrupole couplings lay typically 10% from the measured ones, but small ones can be far off, and in four salts with nearly degenerate d orbitals Fe's Mössbauer splittings were mostly 1.6 to 3 times too large."}, "notes": ["The gradients are for atoms at rest. Vzz is the tensor's principal value of largest size. A coupling is the size of eQVzz/h, for the isotope's tabulated quadrupole moment Q (Stone, IAEA, INDC(NDS)-0833, 2021).", "The gradients are those of the magnetic state, whose order, uneven filling of the orbitals or slight distortion can give a site a gradient or an asymmetry that the structure's symmetry forbids. Where it makes a site's atoms differ, the largest is given. An NQR line leaves out the hyperfine field of that order, which would split it."], "caution": "Some of these results are doubtful; see the notes after them.", "values": {"sites": {"La": {"Vzz_1e21_V_per_m2": -14.4, "asymmetry": 0.0, "Vzz_axis": "along c (towards a neighbouring Zr)", "isotope": "139La", "quadrupole_coupling_size_MHz": 71.7, "highest_NQR_line_MHz": 15.4}, "Zr": {"Vzz_1e21_V_per_m2": -1.79, "asymmetry": 0.0, "isotope": "91Zr", "quadrupole_coupling_size_MHz": 7.61, "highest_NQR_line_MHz": 2.28}, "Zn": {"Vzz_1e21_V_per_m2": 4.92, "asymmetry": 0.0, "isotope": "67Zn", "quadrupole_coupling_size_MHz": 14.5, "highest_NQR_line_MHz": 4.36}}}, "structure": {"cell": {"a": 4.352, "c": 7.372}, "sites": [["La", "1a", 0, 0, 0], ["Zr", "1b", 0, 0, 0.5], ["Zn", "4h", "1/3", "2/3", 0.3049]], "relaxed_in": "r²SCAN", "starting_structure": "a calculated one from the Alexandria database"}, "ground_state": {"method": "r²SCAN", "program": "dft", "energy_above_hull_meV_per_atom": 6, "magnetic_order": "antiferromagnetic", "kind_of_order_is_decided_in_this_method": false}, "notes_on_the_results": {"notes": ["At Zr and Zn, a coarser mesh of k-points may change the gradient by up to a quarter, or by 0.04 × 10²¹ V/m² where it is small.", "The remaining notes are on the crystal's structure and ground state.", "The magnetic order is undecided, since the lowest states are too close to rank with confidence. DFT often gives a metal weak moments that the real one lacks, so this one's may not be real."]}, "run_times": {"this_property": ["r²SCAN single point with electric field gradients, 2 runs (12 atoms, spin-polarised): 23 s (576 k-points) and 30 s (1,125 k-points) on 16 vCPUs (AMD EPYC)."]}}